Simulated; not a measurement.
{"property": "migration barrier of a dopant or an impurity", "host": "WS2", "host_structure": "bulk 2H", "guest": "N", "defect": "interstitial N", "charge": 0, "unpaired_electrons": 1, "choice_of_charge": "A rough first look in r²SCAN tried the charges +3, +1, 0 and −1, and set aside +3, for which it had no lowest form that held its carriers. This one was taken as the lowest of the rest over part of the gap. It needn't be the stable one at a given Fermi level.", "definition": "The highest point of the lowest path that was found on which the guest can travel without end in at least one direction, counted from the defect's lowest form (a form is a relaxed local minimum), at a fixed charge and spin. As for diffusion in equilibrium, the path needn't pass through that form, though a guest that starts there has to get out of it first. The guest may take a host atom's site while that atom stays beside it (within 3.3 Å for the lowest form, unless the path has a lower one, and about 4.7 Å on the way, or 0.3 Å more in the larger cell). It leaves out the energy to form the defect, and any trapping at others.", "method": "Plane-wave PAW DFT in our DFT code, on the host's measured lattice (Schutte et al., 1987, doi:10.1016/0022-4596(87)90057-0), with the supercell fixed and all atoms free, but for one far atom in each layer, whose two coordinates along the layer were fixed to keep the layers in register. Forms were relaxed from many starts and joined by climbing-image elastic bands, in r²SCAN at 420 eV, in 72 sites with one mean-value k-point. The search then went on from its low forms and hops in 192 sites with one mean-value k-point. In all it took 126 relaxations and 92 bands in r²SCAN. r²SCAN's barrier is from single points on the deciding structures, at 520 eV with 2×2×2 k-points. HSE06's adds to each of those the change from r²SCAN to HSE06 in the 72-site cell, where both relaxed the forms and the bands. HSE06 had no search of its own. The number of unpaired electrons was held, and a path on which it changes could be lower. There is no zero-point, thermal, spin–orbit or added dispersion term.", "known_errors": "Against measured barriers of interstitials, r²SCAN missed 13 in covalent semiconductors, mostly silicon, by 0.11 eV on average (at worst 0.75 too low); 5 of H, Li and He in TiO₂, SnO₂ and In₂O₃ by 0.42 eV on average (at worst 1.15 too low); and 10 loosely measured ones, most in nitrides, by 0.43 eV on average (at worst 1.15 too low). HSE06 did about as well. None was of a halogen or in HfO₂, ZrO₂ or Al₂O₃, and a measured barrier can include trapping or be along a harder direction. The search can miss a lower form or path. A second one, with other random starts and twice the effort, moved 3 of 97 barriers by over 0.1 eV. VASP, on the same structures, came within 0.02 eV of 18 r²SCAN barriers of closed-shell defects in hosts with a gap, on average, and 0.11 at worst.", "migration_barrier_eV": {"r2SCAN": 2.63, "HSE06": 2.7}, "r2SCAN_barrier_is_for_travel": "within the (0 0 1) plane", "directions": {"about": "These are r²SCAN's as relaxed, and those by extent count from form A. Directions and planes are in the conventional cell, and stand for their equivalents, which together may span more dimensions than one path does. All but the lowest had a lighter search, and so are upper bounds.", "r2SCAN_barriers_by_extent_of_travel_eV": {"within the (0 0 1) plane": 2.64, "in all three dimensions": 2.77}}, "path": {"about": "Structures and energies here are r²SCAN's as relaxed, before the final single points, and energies count from form A. A letter stands for all of a form's copies by symmetry, and a hop may be taken either way. Up to five of the lowest forms are listed, with those on the path. Other atoms than those named may lie well off their sites.", "forms": {"A": {"r2SCAN_energy_eV": 0.0, "is": "N 0.6 Å from a site of S, with a displaced S atom 1.6 Å from it. Nearest to the guest are 1 S at 1.65 Å and 2 W at 2.09 Å."}, "B": {"r2SCAN_energy_eV": 1.21, "is": "N between the sites. Nearest to the guest are 3 W at 1.95 Å."}, "C": {"r2SCAN_energy_eV": 1.55, "is": "N 0.8 Å from a site of S. Nearest to the guest are 1 S at 1.58 Å and 1 W at 2.09 Å."}, "D": {"r2SCAN_energy_eV": 1.64, "is": "N between the sites. Nearest to the guest are 1 S at 1.52 Å."}, "E": {"r2SCAN_energy_eV": 1.85, "is": "N between the sites. Nearest to the guest are 1 S at 1.58 Å."}}, "hops": [{"hop": 1, "between": ["D", "D"], "largest_moves": "N by 1.7 Å", "r2SCAN_energies_along_it_eV": [1.65, 1.82, 2.64, 1.81, 1.64], "is_the_highest": true}], "a_sequence_of_hops_that_repeats": [1], "at_the_highest_saddle": "Nearest to the guest are 2 S at 1.69 Å.", "r2SCAN_top_of_the_lowest_path_found_that_passes_through_A_as_relaxed_eV": 2.7, "in_HSE06": "Its value is from another path than this one, which comes close in r²SCAN."}, "r2SCAN_as_relaxed_by_sites_in_the_supercell_eV": {"72": 2.61, "192": 2.64, "72, for the larger cell's form and saddle": 2.61}, "structures": {"about": "The cells are the host's measured ones. The atoms are those within 4.5 Å of the guest, in Å from it, as r²SCAN relaxed them. The saddle needn't lie beside the lowest form.", "space_group": "P6_3/mmc (194)", "conventional_cell_ang": [[3.153, 0.0, 0.0], [-1.577, 2.731, 0.0], [0.0, 0.0, 12.323]], "supercell_ang": [[12.612, 0.0, 0.0], [-6.306, 10.922, 0.0], [0.0, 0.0, 24.646]], "lowest_form": ["N 0.00 0.00 0.00", "S -0.21 -0.08 -1.64", "W 1.53 -0.91 1.09", "W -0.02 1.78 1.09", "W -1.57 -0.90 1.08", "S -0.02 -0.01 2.70", "S 1.52 2.67 -0.55", "S 3.07 -0.02 -0.55", "S -1.55 2.67 -0.54", "S 1.54 -2.68 -0.54", "S -1.57 -2.70 -0.54", "S -3.12 -0.02 -0.54", "W 3.13 1.80 1.00", "W -3.16 1.81 1.01", "W -0.01 -3.64 1.00", "S 1.58 2.74 2.58", "S 3.16 -0.01 2.58", "S 1.57 -2.77 2.59", "S -1.61 2.74 2.59", "S -1.60 -2.76 2.58", "S -3.19 -0.01 2.59", "S 0.02 1.84 -3.77", "S 1.61 -0.92 -3.77", "S -1.59 -0.93 -3.78"], "highest_saddle": ["N 0.00 0.00 0.00", "S -0.37 -0.72 -1.48", "S 0.81 -0.04 1.48", "S 1.11 1.93 -1.58", "S -2.23 0.01 1.58", "S 2.66 -0.81 -1.55", "S -0.63 -2.71 1.55", "S -0.63 2.76 1.51", "S -2.08 1.92 -1.51", "W 1.11 0.11 -3.15", "W -0.65 -0.90 3.15", "W 0.96 1.83 3.05", "W -2.06 0.09 -3.05", "S 1.08 -3.56 -1.50", "S 2.54 -2.72 1.50", "S 2.54 2.75 1.50", "S -3.66 -0.83 -1.50", "W -0.50 -2.63 -3.04", "W 2.53 -0.88 3.04", "W -0.51 2.82 -3.10", "W -2.19 1.85 3.10", "S 4.12 0.03 1.49", "S -2.09 -3.55 -1.49"]}, "warnings_in_any_run_including_those_set_aside": {"cutoff_below_recommended": "The cutoff of 420 eV is below the recommended 500 eV.", "changed_spin": "The magnetic moment of an atom or the cell changed by 0.1 Bohr magnetons between two SCF runs.", "lost_moment": "An atom or the cell lost its initial magnetic moment.", "changed_orbitals": "An atom's p, d or f electrons moved to other orbitals or atoms between two SCF runs.", "neb_end_point": "The last end point has a residual force of 0.0821 eV/Å, so the barrier from this end point is underestimated.", "neb_electronic_states": "The barrier may be based on energies from two different electronic states.", "barrier_in_doubt": "The path is highest at an end point, so it has no barrier, to the accuracy of force_tolerance."}, "run_times": ["a first look at one charge, with several r²SCAN relaxations side by side, in our DFT code (73 atoms): 476 s on 16 vCPUs (AMD EPYC).", "a stretch of the search, which is many r²SCAN relaxations and elastic bands, in our DFT code, 4 runs (73 atoms): 6,453 to 6,579 s each on 16 vCPUs (AMD EPYC).", "r²SCAN single point, in our DFT code, 2 runs (73 atoms): 22 to 25 s each on 16 vCPUs (AMD EPYC).", "a stretch of the search, which is many r²SCAN relaxations and elastic bands, in our DFT code, 2 runs (193 atoms): 3,168 to 6,082 s each on 32 vCPUs (AMD EPYC).", "r²SCAN single point, at the higher cutoff and on the finer mesh, in our DFT code, 4 runs (193 atoms): 492 to 559 s each on 16 vCPUs (AMD EPYC).", "relaxations in r²SCAN and then in HSE06, in our DFT code (73 atoms): 324 s on 16 vCPUs (AMD EPYC).", "elastic bands in r²SCAN and then in HSE06, with their ends' relaxations, in our DFT code, 3 runs (73 atoms): 1,459 to 2,614 s each on 16 vCPUs (AMD EPYC).", "HSE06 single point, in our DFT code (73 atoms): 133 s on 16 vCPUs (AMD EPYC)."]}